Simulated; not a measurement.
{"formula": "NaNpF4", "space_group": "I4_1/amd", "property": "magnetic ordering temperature, exchange couplings and magnons", "method": {"name": "r²SCAN+U (U = 1 eV on Np) fit to collinear orders' energies, with a classical Monte Carlo", "program": "The DFT code and UppASD 6.0.2", "known_error": "Our tests had too few crystals with such spins to give its error."}, "notes": ["The couplings are from the energies of collinear orders, with the relaxed crystal held. 12 runs were made, in cells of up to 24 atoms. The k-meshes have 30 to 75 points. The order's distortion, which is averaged out of the structure, is left out of these runs too. It lowers the calculated order, so the model can understate that order's stability and its ordering temperature.", "The Curie–Weiss temperature is much rougher than an ordering temperature, and can have the wrong sign where couplings compete.", "With the same couplings, quantum spins S would have mean-field and Curie–Weiss temperatures (S + 1)/S times as large as these classical ones.", "With a U the couplings and magnons may still be too strong. Classical spins order too low, which can hide that in the temperature.", "The remaining notes are on the crystal's structure and ground state.", "The ground state's moments on neptunium are the spins alone, without the orbital moments that spin–orbit coupling brings. The real moments on neptunium, and their order, may be quite different, or they may vanish.", "With spin–orbit coupling a gap in r²SCAN+U is usually too narrow, so it needn't be nearer the real one than the gap without.", "r²SCAN+U can choose the wrong magnetic order, or give one to a crystal that really has none."], "caution": "Some of these results are doubtful; see the notes after them.", "structure": {"origin_choice": 2, "cell": {"a": 5.59, "c": 11.322}, "sites": [["Na", "4a", 0, 0.75, 0.125], ["Np", "4b", 0, 0.25, 0.375], ["F", "16f", 0.2585, 0, 0]], "relaxed_in": "r²SCAN+U (U = 1 eV on Np)", "starting_structure": "a calculated one from the Alexandria database"}, "values": {"neel_temperature_K": null}, "ground_state": {"method": "r²SCAN+U", "program": "dft", "energy_above_hull_meV_per_atom": 29, "magnetic_order": "antiferromagnetic"}, "notes_on_the_results": {"notes": ["Because of the f moments of Np, none of the figures below is given as a value.", "They are fitted to E = −Σ J e·e over pairs of unit vectors, so a positive J favours parallel spins. There are 5 couplings, out to 7.9 Å, which take in those of longer bonds. The fit misses the energies by 0.00 meV per spin, where those energies span 3.2 meV per spin. The spins are Np 4.0 μB, by the orders' net moments. Spin–orbit coupling is left out, and the functional describes the f moments of Np badly, so what follows may be far from the truth.", "The chief couplings in meV, each with the first atom's number of such neighbours and how their spins lie: Np–Np −0.80 (4 at 3.98 Å, opposed), +0.01 (4 at 5.59 Å, parallel), 0.00 (8 at 6.86 Å, opposed), 0.00 (8 at 6.90 Å, parallel), 0.00 (4 at 7.91 Å, parallel).", "All of one atom's couplings add up to: Np +3.22 meV. In such a sum each counts as positive where it favours this order. In the model, parallel spins lie 3.2 meV per spin above this order, with the structure held.", "In the model this order is stable against every small turn, so no spiral, canting or other order lies lower.", "In a classical Monte Carlo (UppASD) it orders at 8.0 K, against 12 K in mean field. The Curie–Weiss temperature is −12 K for these classical spins.", "Magnons, by UppASD's linear spin-wave theory without anisotropy: their band is 1.6 meV wide, and long waves travel at 0.69 km/s in the fastest direction and 0.49 in the slowest.", "The remaining notes are on the crystal's structure and ground state.", "Another structure of this formula, one built by analogy with a form of NaPuF₄, in space group P1, lies 23 meV per atom below the crystal.", "An order of the f orbitals shifts atoms by up to 0.04 Å, which is averaged out in the structure that is given."]}, "run_times": {"this_property": ["r²SCAN+U single point, 7 runs (spin-polarised): from 42 s (12 atoms, 75 k-points) to 3.0 min (24 atoms, 32 k-points) on 4 vCPUs (Intel Xeon), summing to 13 min.", "r²SCAN+U single point, 5 runs (24 atoms, spin-polarised): from 14 s (36 k-points) to 38 s (30 k-points) on 16 vCPUs (Intel Xeon), summing to 2.1 min.", "UppASD, classical Heisenberg Monte Carlo temperature scan with the model's ground state and spin waves (2 spins and 28 couplings per cell, supercells of some thousands of spins): 22 s on 16 vCPUs (Intel Xeon).", "Together these used 90 vCPU-minutes."]}}